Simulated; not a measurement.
{"material": "amorphous Sc₀.₇Si₀.₃O₁.₄₁N₀.₁₆ on GaN", "family": "amorphous insulators on GaN and silicon carbide", "design": {"channel": "GaN", "host": "Sc", "guest": "Si", "share": 0.3, "nitrogen": 0.1}, "what": "one periodic stack of amorphous Sc₀.₇Si₀.₃O₁.₄₁N₀.₁₆ and GaN(0001), with two interfaces", "formula": "Ga120Sc32H18N128O73Si14", "method": "Quenched from the melt with the learned potential PET-MAD, and partly relaxed in r²SCAN with the channel's inner planes held. The barriers use this stack's line-up, HSE06 edges for the channel, and dielectric-dependent PBE0 edges for the vibrating glass. The channel is two mirrored halves, whose backs are capped with hydrogen and face each other across a gap.", "check_against_measurements": {"summary": "Barriers for holes were compared with 18 photoemission values from three groups, mostly of simple oxides on GaN. A change of insulator within one group's values was 0.63 eV off, against 1.03 eV for predicting no change, but among the metal oxides alone it was hardly better than predicting no change. Barriers for electrons failed the same check (1.6 eV off, no better than no change), and oxynitrides, the interface's own dipole and the other properties are unchecked.", "properties": {"barrier for holes": {"bar": "missed, with an error in a change of 0.63 eV, where 0.5 was allowed and predicting no change gives 1.03", "least_change_taken_as_resolved": "0.65 eV"}}, "failed": {"barrier for electrons": "an error in a change of 1.63 eV, against a bar of 0.50 and 1.60 for predicting no change"}}, "known_limit": "Against 12 measured cases on GaN and SiC, ten of this method's conduction edges were within about 0.8 eV, as often high as low. MgO's was about 3 eV too low, and that of an oxide of Al and Ti 1.5 eV too high. So a change in the barrier for electrons between insulators was no better than predicting none.", "caveats": ["By our own rule, a cell is partly crystallised if its cations' strongest Bragg peak is over half a perfect crystal's. Glassy ones have 0.15 to 0.4 of it, and some lie between.", "The hybrid's gaps of these glasses can miss those of real films by about 2 eV either way. Silica's is 9.9 eV against a measured 8.9 (Afanas'ev and Stesmans, 2000), and MgO's barriers on GaN are 2.3 eV for holes and 0.1 for electrons, against a measured 1.2 and 2.8 (Supardan and colleagues, 2019)."], "quench_ps": 13.8, "partly_crystallised": false, "strongest_bragg_peak_of_the_cations": 0.196, "barriers_ev": {"electrons": 1.659, "holes": 1.079}, "r2scan_gap_at_one_k_point_ev": 2.051, "largest_force_left_ev_angstrom": 0.09, "structure_from_learned_potential": {"lattice_angstrom": [[9.567, 5.524, 0.0], [-9.567, 5.524, 0.0], [0.0, 0.0, 45.749]], "sites_fractional": [["Ga", 0.0057, 0.5008, 0.613], ["Ga", 0.1717, 0.8319, 0.6095], ["Ga", 0.0093, 0.9994, 0.6162], ["Ga", 0.1736, 0.3391, 0.6144], ["Ga", 0.337, 0.6687, 0.6144], ["Ga", 0.3401, 0.1706, 0.6119], ["Ga", 0.5102, 0.5065, 0.6165], ["Ga", 0.6695, 0.8327, 0.6134], ["Ga", 0.5033, 0.0032, 0.6128], ["Ga", 0.6701, 0.3346, 0.6116], ["Ga", 0.8362, 0.6686, 0.6142], ["Ga", 0.8382, 0.1635, 0.6121], ["N", 0.1707, 0.6644, 0.5982], ["N", 0.3381, 0.003, 0.5987], ["N", 0.1705, 0.1689, 0.6011], ["N", 0.3409, 0.5046, 0.6002], ["N", 0.5023, 0.8363, 0.6001], ["N", 0.5052, 0.3378, 0.5989], ["N", 0.671, 0.6685, 0.5988], ["N", 0.8418, 0.9977, 0.6004], ["N", 0.6707, 0.1661, 0.5987], ["N", 0.8378, 0.5013, 0.5998], ["N", 0.0051, 0.8357, 0.5987], ["N", 0.0047, 0.3322, 0.5992], ["Ga", 0.1672, 0.6655, 0.556], ["Ga", 0.3343, 0.0008, 0.5559], ["Ga", 0.1662, 0.1667, 0.5573], ["Ga", 0.3351, 0.5009, 0.5574], ["Ga", 0.5, 0.8333, 0.5569], ["Ga", 0.5008, 0.3351, 0.5565], ["Ga", 0.6668, 0.6662, 0.5568], ["Ga", 0.8347, 0.999, 0.5571], ["Ga", 0.667, 0.1664, 0.5562], ["Ga", 0.8342, 0.5009, 0.5568], ["Ga", 0.9995, 0.8339, 0.5565], ["Ga", 0.001, 0.3332, 0.5566], ["N", 0.0, 0.5, 0.5425], ["N", 0.1667, 0.8333, 0.5425], ["N", 0.0, 0.0, 0.5425], ["N", 0.1667, 0.3333, 0.5425], ["N", 0.3333, 0.6667, 0.5425], ["N", 0.3333, 0.1667, 0.5425], ["N", 0.5, 0.5, 0.5425], ["N", 0.6667, 0.8333, 0.5425], ["N", 0.5, 0.0, 0.5425], ["N", 0.6667, 0.3333, 0.5425], ["N", 0.8333, 0.6667, 0.5425], ["N", 0.8333, 0.1667, 0.5425], ["Ga", 0.0, 0.5, 0.4998], ["Ga", 0.1667, 0.8333, 0.4998], ["Ga", 0.0, 0.0, 0.4998], ["Ga", 0.1667, 0.3333, 0.4998], ["Ga", 0.3333, 0.6667, 0.4998], ["Ga", 0.3333, 0.1667, 0.4998], ["Ga", 0.5, 0.5, 0.4998], ["Ga", 0.6667, 0.8333, 0.4998], ["Ga", 0.5, 0.0, 0.4998], ["Ga", 0.6667, 0.3333, 0.4998], ["Ga", 0.8333, 0.6667, 0.4998], ["Ga", 0.8333, 0.1667, 0.4998], ["N", 0.1667, 0.6667, 0.4858], ["N", 0.3333, 1.0, 0.4858], ["N", 0.1667, 0.1667, 0.4858], ["N", 0.3333, 0.5, 0.4858], ["N", 0.5, 0.8333, 0.4858], ["N", 0.5, 0.3333, 0.4858], ["N", 0.6667, 0.6667, 0.4858], ["N", 0.8333, 1.0, 0.4858], ["N", 0.6667, 0.1667, 0.4858], ["N", 0.8333, 0.5, 0.4858], ["N", 0.0, 0.8333, 0.4858], ["N", 1.0, 0.3333, 0.4858], ["Ga", 0.1667, 0.6667, 0.443], ["Ga", 0.3333, 1.0, 0.443], ["Ga", 0.1667, 0.1667, 0.443], ["Ga", 0.3333, 0.5, 0.443], ["Ga", 0.5, 0.8333, 0.443], ["Ga", 0.5, 0.3333, 0.443], ["Ga", 0.6667, 0.6667, 0.443], ["Ga", 0.8333, 1.0, 0.443], ["Ga", 0.6667, 0.1667, 0.443], ["Ga", 0.8333, 0.5, 0.443], ["Ga", 0.0, 0.8333, 0.443], ["Ga", 1.0, 0.3333, 0.443], ["N", 0.0, 0.5, 0.429], ["N", 0.1667, 0.8333, 0.429], ["N", 0.0, 0.0, 0.429], ["N", 0.1667, 0.3333, 0.429], ["N", 0.3333, 0.6667, 0.429], ["N", 0.3333, 0.1667, 0.429], ["N", 0.5, 0.5, 0.429], ["N", 0.6667, 0.8333, 0.429], ["N", 0.5, 0.0, 0.429], ["N", 0.6667, 0.3333, 0.429], ["N", 0.8333, 0.6667, 0.429], ["N", 0.8333, 0.1667, 0.429], ["Ga", 0.0, 0.5, 0.3862], ["Ga", 0.1667, 0.8333, 0.3862], ["Ga", 0.0, 0.0, 0.3862], ["Ga", 0.1667, 0.3333, 0.3862], ["Ga", 0.3333, 0.6667, 0.3862], ["Ga", 0.3333, 0.1667, 0.3862], ["Ga", 0.5, 0.5, 0.3862], ["Ga", 0.6667, 0.8333, 0.3862], ["Ga", 0.5, 0.0, 0.3862], ["Ga", 0.6667, 0.3333, 0.3862], ["Ga", 0.8333, 0.6667, 0.3862], ["Ga", 0.8333, 0.1667, 0.3862], ["N", 0.1667, 0.6667, 0.3722], ["N", 0.3333, 1.0, 0.3722], ["N", 0.1667, 0.1667, 0.3722], ["N", 0.3333, 0.5, 0.3722], ["N", 0.5, 0.8333, 0.3722], ["N", 0.5, 0.3333, 0.3722], ["N", 0.6667, 0.6667, 0.3722], ["N", 0.8333, 1.0, 0.3722], ["N", 0.6667, 0.1667, 0.3722], ["N", 0.8333, 0.5, 0.3722], ["N", 0.0, 0.8333, 0.3722], ["N", 1.0, 0.3333, 0.3722], ["H", 0.3333, 1.0, 0.3499], ["H", 0.1667, 0.1667, 0.3499], ["H", 0.3333, 0.5, 0.3499], ["H", 0.5, 0.8333, 0.3499], ["H", 0.6667, 0.6667, 0.3499], ["H", 0.6667, 0.1667, 0.3499], ["H", 0.8333, 0.5, 0.3499], ["H", 0.0, 0.8333, 0.3499], ["H", 1.0, 0.3333, 0.3499], ["Ga", 1.0, 0.5037, 0.9999], ["Ga", 0.1674, 0.8353, 0.0012], ["Ga", 0.9989, 0.9998, 0.9993], ["Ga", 0.1609, 0.3322, 0.0032], ["Ga", 0.3289, 0.6586, 0.9993], ["Ga", 0.3329, 0.1691, 0.9984], ["Ga", 0.4998, 0.502, 0.0021], ["Ga", 0.6658, 0.8346, 0.9978], ["Ga", 0.4939, 0.0013, 0.9986], ["Ga", 0.6645, 0.3349, 0.0006], ["Ga", 0.8328, 0.667, 0.9985], ["Ga", 0.8325, 0.172, 0.0005], ["N", 0.1686, 0.6685, 0.0139], ["N", 0.333, 0.0033, 0.0143], ["N", 0.1651, 0.1651, 0.0142], ["N", 0.3312, 0.4979, 0.0152], ["N", 0.4961, 0.8329, 0.0111], ["N", 0.4973, 0.334, 0.0144], ["N", 0.6669, 0.6702, 0.0138], ["N", 0.8317, 0.0023, 0.0129], ["N", 0.6604, 0.1641, 0.0137], ["N", 0.8325, 0.5014, 0.0135], ["N", 0.9998, 0.8339, 0.0138], ["N", 0.9966, 0.3372, 0.0156], ["Ga", 0.1671, 0.6667, 0.0567], ["Ga", 0.3339, 0.001, 0.0567], ["Ga", 0.1668, 0.1657, 0.0567], ["Ga", 0.3333, 0.5001, 0.0575], ["Ga", 0.4998, 0.8336, 0.0556], ["Ga", 0.4992, 0.3328, 0.0568], ["Ga", 0.6674, 0.6677, 0.0564], ["Ga", 0.8333, 0.0002, 0.0561], ["Ga", 0.6655, 0.166, 0.0566], ["Ga", 0.8335, 0.5005, 0.0564], ["Ga", 0.9998, 0.8333, 0.0565], ["Ga", 0.9992, 0.334, 0.0575], ["N", 0.0, 0.5, 0.0708], ["N", 0.1667, 0.8333, 0.0708], ["N", 0.0, 0.0, 0.0708], ["N", 0.1667, 0.3333, 0.0708], ["N", 0.3333, 0.6667, 0.0708], ["N", 0.3333, 0.1667, 0.0708], ["N", 0.5, 0.5, 0.0708], ["N", 0.6667, 0.8333, 0.0708], ["N", 0.5, 0.0, 0.0708], ["N", 0.6667, 0.3333, 0.0708], ["N", 0.8333, 0.6667, 0.0708], ["N", 0.8333, 0.1667, 0.0708], ["Ga", 0.0, 0.5, 0.1135], ["Ga", 0.1667, 0.8333, 0.1135], ["Ga", 0.0, 0.0, 0.1135], ["Ga", 0.1667, 0.3333, 0.1135], ["Ga", 0.3333, 0.6667, 0.1135], ["Ga", 0.3333, 0.1667, 0.1135], ["Ga", 0.5, 0.5, 0.1135], ["Ga", 0.6667, 0.8333, 0.1135], ["Ga", 0.5, 0.0, 0.1135], ["Ga", 0.6667, 0.3333, 0.1135], ["Ga", 0.8333, 0.6667, 0.1135], ["Ga", 0.8333, 0.1667, 0.1135], ["N", 0.1667, 0.6667, 0.1275], ["N", 0.3333, 1.0, 0.1275], ["N", 0.1667, 0.1667, 0.1275], ["N", 0.3333, 0.5, 0.1275], ["N", 0.5, 0.8333, 0.1275], ["N", 0.5, 0.3333, 0.1275], ["N", 0.6667, 0.6667, 0.1275], ["N", 0.8333, 1.0, 0.1275], ["N", 0.6667, 0.1667, 0.1275], ["N", 0.8333, 0.5, 0.1275], ["N", 0.0, 0.8333, 0.1275], ["N", 1.0, 0.3333, 0.1275], ["Ga", 0.1667, 0.6667, 0.1703], ["Ga", 0.3333, 1.0, 0.1703], ["Ga", 0.1667, 0.1667, 0.1703], ["Ga", 0.3333, 0.5, 0.1703], ["Ga", 0.5, 0.8333, 0.1703], ["Ga", 0.5, 0.3333, 0.1703], ["Ga", 0.6667, 0.6667, 0.1703], ["Ga", 0.8333, 1.0, 0.1703], ["Ga", 0.6667, 0.1667, 0.1703], ["Ga", 0.8333, 0.5, 0.1703], ["Ga", 0.0, 0.8333, 0.1703], ["Ga", 1.0, 0.3333, 0.1703], ["N", 0.0, 0.5, 0.1843], ["N", 0.1667, 0.8333, 0.1843], ["N", 0.0, 0.0, 0.1843], ["N", 0.1667, 0.3333, 0.1843], ["N", 0.3333, 0.6667, 0.1843], ["N", 0.3333, 0.1667, 0.1843], ["N", 0.5, 0.5, 0.1843], ["N", 0.6667, 0.8333, 0.1843], ["N", 0.5, 0.0, 0.1843], ["N", 0.6667, 0.3333, 0.1843], ["N", 0.8333, 0.6667, 0.1843], ["N", 0.8333, 0.1667, 0.1843], ["Ga", 0.0, 0.5, 0.2271], ["Ga", 0.1667, 0.8333, 0.2271], ["Ga", 0.0, 0.0, 0.2271], ["Ga", 0.1667, 0.3333, 0.2271], ["Ga", 0.3333, 0.6667, 0.2271], ["Ga", 0.3333, 0.1667, 0.2271], ["Ga", 0.5, 0.5, 0.2271], ["Ga", 0.6667, 0.8333, 0.2271], ["Ga", 0.5, 0.0, 0.2271], ["Ga", 0.6667, 0.3333, 0.2271], ["Ga", 0.8333, 0.6667, 0.2271], ["Ga", 0.8333, 0.1667, 0.2271], ["N", 0.1667, 0.6667, 0.2411], ["N", 0.3333, 1.0, 0.2411], ["N", 0.1667, 0.1667, 0.2411], ["N", 0.3333, 0.5, 0.2411], ["N", 0.5, 0.8333, 0.2411], ["N", 0.5, 0.3333, 0.2411], ["N", 0.6667, 0.6667, 0.2411], ["N", 0.8333, 1.0, 0.2411], ["N", 0.6667, 0.1667, 0.2411], ["N", 0.8333, 0.5, 0.2411], ["N", 0.0, 0.8333, 0.2411], ["N", 1.0, 0.3333, 0.2411], ["H", 0.3333, 1.0, 0.2634], ["H", 0.1667, 0.1667, 0.2634], ["H", 0.3333, 0.5, 0.2634], ["H", 0.5, 0.8333, 0.2634], ["H", 0.6667, 0.6667, 0.2634], ["H", 0.6667, 0.1667, 0.2634], ["H", 0.8333, 0.5, 0.2634], ["H", 0.0, 0.8333, 0.2634], ["H", 1.0, 0.3333, 0.2634], ["Sc", 0.8426, 0.3131, 0.6734], ["O", 0.9974, 0.3794, 0.7059], ["Si", 0.3145, 0.0026, 0.9441], ["O", 0.4834, 0.2906, 0.8468], ["Si", 0.5091, 0.1775, 0.6666], ["O", 0.0962, 0.3667, 0.8057], ["O", 0.8208, 0.5282, 0.8607], ["O", 0.6953, 0.0435, 0.9141], ["O", 0.3151, 0.3807, 0.9213], ["O", 0.5319, 0.2156, 0.9077], ["O", 0.6966, 0.4486, 0.7929], ["O", 0.1624, 0.8221, 0.65], ["Sc", 0.1372, 0.8774, 0.8754], ["O", 0.8028, 0.1402, 0.8026], ["O", 0.0591, 0.8135, 0.6977], ["Sc", 0.9944, 0.3534, 0.9388], ["Si", 0.9424, 0.3663, 0.7396], ["Sc", 0.1599, 0.6787, 0.9314], ["O", 0.2867, 0.4264, 0.7628], ["Sc", 0.5459, 0.8559, 0.9254], ["O", 0.4879, 0.0224, 0.6556], ["O", 0.7957, 0.3817, 0.7387], ["O", 0.3536, 0.497, 0.7101], ["O", 0.1933, 0.2148, 0.8614], ["O", 0.2933, 0.2613, 0.812], ["Sc", 0.5188, 0.3561, 0.9341], ["O", 0.4458, 0.1489, 0.7702], ["Sc", 0.6162, 0.7604, 0.793], ["O", 0.4686, 0.6416, 0.9138], ["O", 0.9962, 0.6545, 0.9003], ["O", 0.2601, 0.6267, 0.7959], ["N", 0.0147, 0.5615, 0.8194], ["Sc", 0.4924, 0.3497, 0.793], ["Sc", 0.7363, 0.5276, 0.7522], ["O", 0.4725, 0.0115, 0.9545], ["O", 0.774, 0.7628, 0.8186], ["Sc", 0.2792, 0.5996, 0.7469], ["N", 0.0587, 0.5052, 0.759], ["O", 0.8295, 0.2177, 0.962], ["O", 0.0083, 0.3269, 0.8602], ["Sc", 0.3644, 0.3636, 0.675], ["O", 0.4987, 0.1994, 0.7007], ["O", 0.7462, 0.6871, 0.7262], ["O", 0.377, 0.191, 0.6528], ["Sc", 0.644, 0.3113, 0.874], ["O", 0.2041, 0.8501, 0.9607], ["N", 0.7815, 0.91, 0.7661], ["Sc", 0.9675, 0.8903, 0.7907], ["O", 0.9974, 0.0879, 0.7936], ["O", 0.3176, 0.611, 0.9588], ["O", 0.2607, 0.9792, 0.7286], ["Sc", 0.8452, 0.1677, 0.8865], ["O", 0.3647, 0.8702, 0.7592], ["Sc", 0.3711, 0.6995, 0.8781], ["O", 0.1445, 0.5175, 0.9036], ["O", 0.3095, 0.5208, 0.8542], ["Sc", 0.739, 0.8228, 0.8601], ["O", 0.7877, 0.913, 0.7041], ["Si", 0.0871, 0.503, 0.7952], ["Si", 0.8637, 0.0863, 0.7754], ["Sc", 0.3152, 0.8205, 0.6812], ["O", 0.8371, 0.6848, 0.9592], ["O", 0.0108, 0.4769, 0.6529], ["O", 0.6558, 0.8321, 0.6534], ["O", 0.0247, 0.2129, 0.9107], ["Sc", 0.8515, 0.6063, 0.8178], ["O", 0.684, 0.4912, 0.9055], ["Sc", 0.0382, 0.2026, 0.8307], ["O", 0.9958, 0.9986, 0.9581], ["O", 0.8251, 0.1496, 0.6522], ["O", 0.4887, 0.5012, 0.961], ["O", 0.1822, 0.907, 0.7818], ["Sc", 0.1721, 0.5046, 0.6791], ["O", 0.2374, 0.9714, 0.9118], ["Sc", 0.8355, 0.8293, 0.9383], ["Si", 0.3883, 0.534, 0.9398], ["Si", 0.3572, 0.3916, 0.7357], ["O", 0.6695, 0.837, 0.9571], ["O", 0.6421, 0.3303, 0.9608], ["O", 0.2096, 0.7444, 0.8599], ["Si", 0.0211, 0.8198, 0.6637], ["O", 0.4953, 0.742, 0.7546], ["O", 0.202, 0.3601, 0.655], ["Sc", 0.1906, 0.3736, 0.8852], ["O", 0.829, 0.3238, 0.9048], ["Sc", 0.6903, 0.6915, 0.6765], ["O", 0.4954, 0.8893, 0.7074], ["O", 0.839, 0.038, 0.8502], ["Sc", 0.6153, 0.1915, 0.7334], ["N", 0.0009, 0.9284, 0.7408], ["O", 0.5764, 0.8243, 0.8769], ["O", 0.6855, 0.1544, 0.8526], ["Sc", 0.3148, 0.474, 0.8116], ["O", 0.5102, 0.5486, 0.8011], ["N", 0.5338, 0.5164, 0.6573], ["Si", 0.3128, 0.1939, 0.8433], ["O", 0.7196, 0.1668, 0.7012], ["O", 0.2196, 0.6665, 0.7098], ["Sc", 0.1351, 0.0396, 0.7087], ["Sc", 0.1501, 0.1768, 0.9402], ["O", 0.1279, 0.3124, 0.9637], ["O", 0.023, 0.8066, 0.8295], ["Sc", 0.0189, 0.5217, 0.867], ["Sc", 0.1779, 0.7718, 0.8179], ["O", 0.601, 0.8972, 0.82], ["Si", 0.3232, 0.9951, 0.7617], ["N", 0.3239, 0.1543, 0.9565], ["N", 0.8478, 0.7805, 0.8915], ["O", 0.6272, 0.0375, 0.7538], ["Si", 0.826, 0.8593, 0.734], ["O", 0.9141, 0.2128, 0.7516], ["O", 0.3485, 0.7979, 0.9132], ["O", 0.6595, 0.2992, 0.6527], ["O", 0.9096, 0.6869, 0.7721], ["O", 0.5095, 0.4121, 0.7473], ["Sc", 0.0688, 0.7817, 0.7405], ["Sc", 0.6874, 0.9901, 0.6814], ["Si", 0.7117, 0.053, 0.8312], ["O", 0.3143, 0.6789, 0.6548], ["O", 0.029, 0.5272, 0.9598], ["O", 0.0503, 0.9826, 0.6578], ["N", 0.8587, 0.699, 0.6546], ["Si", 0.5084, 0.8874, 0.7433], ["Sc", 0.6672, 0.1886, 0.9354], ["O", 0.2705, 0.2445, 0.7172], ["Si", 0.831, 0.6184, 0.8926], ["O", 0.2611, 0.0297, 0.8466]]}, "structure_after_r2scan": {"lattice_angstrom": [[9.567, 5.524, 0.0], [-9.567, 5.524, 0.0], [0.0, 0.0, 45.749]], "sites_fractional": [["Ga", 0.0042, 0.5001, 0.6131], ["Ga", 0.1701, 0.8313, 0.6105], ["Ga", 0.008, 0.9989, 0.616], ["Ga", 0.1723, 0.3386, 0.6142], ["Ga", 0.336, 0.668, 0.6143], ["Ga", 0.3385, 0.1699, 0.6118], ["Ga", 0.5088, 0.5058, 0.6166], ["Ga", 0.6688, 0.8326, 0.6137], ["Ga", 0.5023, 0.0027, 0.6128], ["Ga", 0.6686, 0.3337, 0.6117], ["Ga", 0.8346, 0.6677, 0.6139], ["Ga", 0.8376, 0.1636, 0.6123], ["N", 0.1696, 0.6648, 0.5985], ["N", 0.3364, 0.0018, 0.5989], ["N", 0.1695, 0.1686, 0.6009], ["N", 0.3397, 0.504, 0.6001], ["N", 0.5018, 0.8362, 0.6001], ["N", 0.5042, 0.337, 0.5989], ["N", 0.6696, 0.6684, 0.5989], ["N", 0.8407, 0.9976, 0.6003], ["N", 0.6697, 0.1657, 0.5988], ["N", 0.8363, 0.5001, 0.5998], ["N", 0.0046, 0.8352, 0.5987], ["N", 0.0038, 0.3321, 0.5992], ["Ga", 0.1672, 0.6658, 0.5562], ["Ga", 0.334, 0.0005, 0.5561], ["Ga", 0.1661, 0.1667, 0.5572], ["Ga", 0.3349, 0.5008, 0.5574], ["Ga", 0.5, 0.8333, 0.557], ["Ga", 0.5009, 0.3352, 0.5565], ["Ga", 0.6665, 0.6663, 0.5569], ["Ga", 0.8347, 0.999, 0.5572], ["Ga", 0.667, 0.1664, 0.5563], ["Ga", 0.834, 0.5006, 0.5568], ["Ga", 0.9998, 0.8338, 0.5565], ["Ga", 0.001, 0.3333, 0.5567], ["N", 0.0, 0.5, 0.5425], ["N", 0.1667, 0.8333, 0.5425], ["N", 0.0, 0.0, 0.5425], ["N", 0.1667, 0.3333, 0.5425], ["N", 0.3333, 0.6667, 0.5425], ["N", 0.3333, 0.1667, 0.5425], ["N", 0.5, 0.5, 0.5425], ["N", 0.6667, 0.8333, 0.5425], ["N", 0.5, 0.0, 0.5425], ["N", 0.6667, 0.3333, 0.5425], ["N", 0.8333, 0.6667, 0.5425], ["N", 0.8333, 0.1667, 0.5425], ["Ga", 0.0, 0.5, 0.4998], ["Ga", 0.1667, 0.8333, 0.4998], ["Ga", 0.0, 0.0, 0.4998], ["Ga", 0.1667, 0.3333, 0.4998], ["Ga", 0.3333, 0.6667, 0.4998], ["Ga", 0.3333, 0.1667, 0.4998], ["Ga", 0.5, 0.5, 0.4998], ["Ga", 0.6667, 0.8333, 0.4998], ["Ga", 0.5, 0.0, 0.4998], ["Ga", 0.6667, 0.3333, 0.4998], ["Ga", 0.8333, 0.6667, 0.4998], ["Ga", 0.8333, 0.1667, 0.4998], ["N", 0.1667, 0.6667, 0.4858], ["N", 0.3333, 1.0, 0.4858], ["N", 0.1667, 0.1667, 0.4858], ["N", 0.3333, 0.5, 0.4858], ["N", 0.5, 0.8333, 0.4858], ["N", 0.5, 0.3333, 0.4858], ["N", 0.6667, 0.6667, 0.4858], ["N", 0.8333, 1.0, 0.4858], ["N", 0.6667, 0.1667, 0.4858], ["N", 0.8333, 0.5, 0.4858], ["N", 0.0, 0.8333, 0.4858], ["N", 1.0, 0.3333, 0.4858], ["Ga", 0.1667, 0.6667, 0.443], ["Ga", 0.3333, 1.0, 0.443], ["Ga", 0.1667, 0.1667, 0.443], ["Ga", 0.3333, 0.5, 0.443], ["Ga", 0.5, 0.8333, 0.443], ["Ga", 0.5, 0.3333, 0.443], ["Ga", 0.6667, 0.6667, 0.443], ["Ga", 0.8333, 1.0, 0.443], ["Ga", 0.6667, 0.1667, 0.443], ["Ga", 0.8333, 0.5, 0.443], ["Ga", 0.0, 0.8333, 0.443], ["Ga", 1.0, 0.3333, 0.443], ["N", 0.0, 0.5, 0.429], ["N", 0.1667, 0.8333, 0.429], ["N", 0.0, 0.0, 0.429], ["N", 0.1667, 0.3333, 0.429], ["N", 0.3333, 0.6667, 0.429], ["N", 0.3333, 0.1667, 0.429], ["N", 0.5, 0.5, 0.429], ["N", 0.6667, 0.8333, 0.429], ["N", 0.5, 0.0, 0.429], ["N", 0.6667, 0.3333, 0.429], ["N", 0.8333, 0.6667, 0.429], ["N", 0.8333, 0.1667, 0.429], ["Ga", 0.0, 0.5, 0.3862], ["Ga", 0.1667, 0.8333, 0.3862], ["Ga", 0.0, 0.0, 0.3862], ["Ga", 0.1667, 0.3333, 0.3862], ["Ga", 0.3333, 0.6667, 0.3862], ["Ga", 0.3333, 0.1667, 0.3862], ["Ga", 0.5, 0.5, 0.3862], ["Ga", 0.6667, 0.8333, 0.3862], ["Ga", 0.5, 0.0, 0.3862], ["Ga", 0.6667, 0.3333, 0.3862], ["Ga", 0.8333, 0.6667, 0.3862], ["Ga", 0.8333, 0.1667, 0.3862], ["N", 0.1667, 0.6667, 0.3722], ["N", 0.3333, 1.0, 0.3722], ["N", 0.1667, 0.1667, 0.3722], ["N", 0.3333, 0.5, 0.3722], ["N", 0.5, 0.8333, 0.3722], ["N", 0.5, 0.3333, 0.3722], ["N", 0.6667, 0.6667, 0.3722], ["N", 0.8333, 1.0, 0.3722], ["N", 0.6667, 0.1667, 0.3722], ["N", 0.8333, 0.5, 0.3722], ["N", 0.0, 0.8333, 0.3722], ["N", 1.0, 0.3333, 0.3722], ["H", 0.3333, 1.0, 0.3499], ["H", 0.1667, 0.1667, 0.3499], ["H", 0.3333, 0.5, 0.3499], ["H", 0.5, 0.8333, 0.3499], ["H", 0.6667, 0.6667, 0.3499], ["H", 0.6667, 0.1667, 0.3499], ["H", 0.8333, 0.5, 0.3499], ["H", 0.0, 0.8333, 0.3499], ["H", 1.0, 0.3333, 0.3499], ["Ga", 0.9988, 0.5026, 0.9998], ["Ga", 0.1659, 0.8336, 0.0012], ["Ga", 0.9968, 0.9981, 0.9993], ["Ga", 0.1591, 0.3306, 0.0029], ["Ga", 0.3275, 0.6569, 0.9993], ["Ga", 0.3309, 0.167, 0.9983], ["Ga", 0.498, 0.5004, 0.002], ["Ga", 0.6638, 0.8328, 0.9979], ["Ga", 0.4915, 0.9993, 0.9985], ["Ga", 0.6627, 0.3333, 0.0005], ["Ga", 0.8311, 0.666, 0.9987], ["Ga", 0.8308, 0.1706, 0.0006], ["N", 0.1675, 0.6672, 0.0139], ["N", 0.3313, 0.0016, 0.0143], ["N", 0.1634, 0.1637, 0.0141], ["N", 0.3296, 0.4963, 0.0152], ["N", 0.4944, 0.8315, 0.0113], ["N", 0.4956, 0.3327, 0.0144], ["N", 0.665, 0.6685, 0.0138], ["N", 0.83, 0.0007, 0.0129], ["N", 0.6585, 0.1626, 0.0137], ["N", 0.8311, 0.5001, 0.0134], ["N", 0.9987, 0.8328, 0.0137], ["N", 0.9954, 0.3363, 0.0155], ["Ga", 0.167, 0.6666, 0.0566], ["Ga", 0.3337, 0.0009, 0.0566], ["Ga", 0.1666, 0.1656, 0.0566], ["Ga", 0.333, 0.4998, 0.0574], ["Ga", 0.4995, 0.8335, 0.0556], ["Ga", 0.4989, 0.3327, 0.0567], ["Ga", 0.6672, 0.6675, 0.0564], ["Ga", 0.833, 0.0001, 0.056], ["Ga", 0.6651, 0.1658, 0.0564], ["Ga", 0.8333, 0.5004, 0.0563], ["Ga", 0.9997, 0.8333, 0.0564], ["Ga", 0.9991, 0.334, 0.0574], ["N", 0.0, 0.5, 0.0708], ["N", 0.1667, 0.8333, 0.0708], ["N", 0.0, 0.0, 0.0708], ["N", 0.1667, 0.3333, 0.0708], ["N", 0.3333, 0.6667, 0.0708], ["N", 0.3333, 0.1667, 0.0708], ["N", 0.5, 0.5, 0.0708], ["N", 0.6667, 0.8333, 0.0708], ["N", 0.5, 0.0, 0.0708], ["N", 0.6667, 0.3333, 0.0708], ["N", 0.8333, 0.6667, 0.0708], ["N", 0.8333, 0.1667, 0.0708], ["Ga", 0.0, 0.5, 0.1135], ["Ga", 0.1667, 0.8333, 0.1135], ["Ga", 0.0, 0.0, 0.1135], ["Ga", 0.1667, 0.3333, 0.1135], ["Ga", 0.3333, 0.6667, 0.1135], ["Ga", 0.3333, 0.1667, 0.1135], ["Ga", 0.5, 0.5, 0.1135], ["Ga", 0.6667, 0.8333, 0.1135], ["Ga", 0.5, 0.0, 0.1135], ["Ga", 0.6667, 0.3333, 0.1135], ["Ga", 0.8333, 0.6667, 0.1135], ["Ga", 0.8333, 0.1667, 0.1135], ["N", 0.1667, 0.6667, 0.1275], ["N", 0.3333, 1.0, 0.1275], ["N", 0.1667, 0.1667, 0.1275], ["N", 0.3333, 0.5, 0.1275], ["N", 0.5, 0.8333, 0.1275], ["N", 0.5, 0.3333, 0.1275], ["N", 0.6667, 0.6667, 0.1275], ["N", 0.8333, 1.0, 0.1275], ["N", 0.6667, 0.1667, 0.1275], ["N", 0.8333, 0.5, 0.1275], ["N", 0.0, 0.8333, 0.1275], ["N", 1.0, 0.3333, 0.1275], ["Ga", 0.1667, 0.6667, 0.1703], ["Ga", 0.3333, 1.0, 0.1703], ["Ga", 0.1667, 0.1667, 0.1703], ["Ga", 0.3333, 0.5, 0.1703], ["Ga", 0.5, 0.8333, 0.1703], ["Ga", 0.5, 0.3333, 0.1703], ["Ga", 0.6667, 0.6667, 0.1703], ["Ga", 0.8333, 1.0, 0.1703], ["Ga", 0.6667, 0.1667, 0.1703], ["Ga", 0.8333, 0.5, 0.1703], ["Ga", 0.0, 0.8333, 0.1703], ["Ga", 1.0, 0.3333, 0.1703], ["N", 0.0, 0.5, 0.1843], ["N", 0.1667, 0.8333, 0.1843], ["N", 0.0, 0.0, 0.1843], ["N", 0.1667, 0.3333, 0.1843], ["N", 0.3333, 0.6667, 0.1843], ["N", 0.3333, 0.1667, 0.1843], ["N", 0.5, 0.5, 0.1843], ["N", 0.6667, 0.8333, 0.1843], ["N", 0.5, 0.0, 0.1843], ["N", 0.6667, 0.3333, 0.1843], ["N", 0.8333, 0.6667, 0.1843], ["N", 0.8333, 0.1667, 0.1843], ["Ga", 0.0, 0.5, 0.2271], ["Ga", 0.1667, 0.8333, 0.2271], ["Ga", 0.0, 0.0, 0.2271], ["Ga", 0.1667, 0.3333, 0.2271], ["Ga", 0.3333, 0.6667, 0.2271], ["Ga", 0.3333, 0.1667, 0.2271], ["Ga", 0.5, 0.5, 0.2271], ["Ga", 0.6667, 0.8333, 0.2271], ["Ga", 0.5, 0.0, 0.2271], ["Ga", 0.6667, 0.3333, 0.2271], ["Ga", 0.8333, 0.6667, 0.2271], ["Ga", 0.8333, 0.1667, 0.2271], ["N", 0.1667, 0.6667, 0.2411], ["N", 0.3333, 1.0, 0.2411], ["N", 0.1667, 0.1667, 0.2411], ["N", 0.3333, 0.5, 0.2411], ["N", 0.5, 0.8333, 0.2411], ["N", 0.5, 0.3333, 0.2411], ["N", 0.6667, 0.6667, 0.2411], ["N", 0.8333, 1.0, 0.2411], ["N", 0.6667, 0.1667, 0.2411], ["N", 0.8333, 0.5, 0.2411], ["N", 0.0, 0.8333, 0.2411], ["N", 1.0, 0.3333, 0.2411], ["H", 0.3333, 1.0, 0.2634], ["H", 0.1667, 0.1667, 0.2634], ["H", 0.3333, 0.5, 0.2634], ["H", 0.5, 0.8333, 0.2634], ["H", 0.6667, 0.6667, 0.2634], ["H", 0.6667, 0.1667, 0.2634], ["H", 0.8333, 0.5, 0.2634], ["H", 0.0, 0.8333, 0.2634], ["H", 1.0, 0.3333, 0.2634], ["Sc", 0.8407, 0.3141, 0.6736], ["O", 0.9958, 0.38, 0.7061], ["Si", 0.3096, 0.9986, 0.9439], ["O", 0.4733, 0.2847, 0.8494], ["Si", 0.5059, 0.1758, 0.6665], ["O", 0.0903, 0.3655, 0.8053], ["O", 0.8128, 0.5229, 0.8605], ["O", 0.6929, 0.0382, 0.9147], ["O", 0.3084, 0.3761, 0.9213], ["O", 0.5271, 0.2085, 0.9083], ["O", 0.6861, 0.4452, 0.7917], ["O", 0.1587, 0.8202, 0.6513], ["Sc", 0.1297, 0.8736, 0.8747], ["O", 0.7957, 0.1368, 0.8029], ["O", 0.0391, 0.8104, 0.6983], ["Sc", 0.99, 0.3503, 0.9387], ["Si", 0.9382, 0.3677, 0.7394], ["Sc", 0.1529, 0.6768, 0.9308], ["O", 0.2793, 0.4251, 0.7623], ["Sc", 0.5416, 0.8487, 0.9247], ["O", 0.4855, 0.0213, 0.6554], ["O", 0.7917, 0.3826, 0.7377], ["O", 0.3433, 0.4937, 0.7092], ["O", 0.1833, 0.208, 0.8613], ["O", 0.2914, 0.261, 0.8122], ["Sc", 0.513, 0.3495, 0.9343], ["O", 0.4376, 0.1441, 0.7684], ["Sc", 0.6112, 0.7579, 0.7926], ["O", 0.4615, 0.635, 0.9135], ["O", 0.9883, 0.6497, 0.9], ["O", 0.2539, 0.6262, 0.796], ["N", 0.0079, 0.5579, 0.8197], ["Sc", 0.4818, 0.3463, 0.7905], ["Sc", 0.7295, 0.527, 0.7515], ["O", 0.4675, 0.0084, 0.955], ["O", 0.7672, 0.7582, 0.8185], ["Sc", 0.2733, 0.6007, 0.7468], ["N", 0.0537, 0.5075, 0.7589], ["O", 0.8269, 0.2158, 0.9622], ["O", 0.0018, 0.3241, 0.8603], ["Sc", 0.3597, 0.3596, 0.6748], ["O", 0.4939, 0.1958, 0.7005], ["O", 0.7399, 0.6894, 0.7259], ["O", 0.3744, 0.1898, 0.6526], ["Sc", 0.6373, 0.3063, 0.8745], ["O", 0.1999, 0.8466, 0.9608], ["N", 0.7749, 0.9094, 0.7656], ["Sc", 0.9631, 0.8878, 0.7907], ["O", 0.9897, 0.0854, 0.7936], ["O", 0.3158, 0.6074, 0.9591], ["O", 0.2508, 0.9721, 0.7272], ["Sc", 0.8395, 0.1631, 0.8867], ["O", 0.3602, 0.8669, 0.7573], ["Sc", 0.3619, 0.6953, 0.8781], ["O", 0.141, 0.5164, 0.9032], ["O", 0.302, 0.5173, 0.8541], ["Sc", 0.7308, 0.8179, 0.8597], ["O", 0.8025, 0.9236, 0.7036], ["Si", 0.081, 0.502, 0.7951], ["Si", 0.857, 0.085, 0.7753], ["Sc", 0.3187, 0.8214, 0.6808], ["O", 0.8355, 0.6847, 0.9594], ["O", 0.008, 0.4774, 0.6529], ["O", 0.656, 0.8321, 0.6536], ["O", 0.0195, 0.2099, 0.9107], ["Sc", 0.843, 0.6021, 0.8173], ["O", 0.6781, 0.485, 0.9056], ["Sc", 0.0291, 0.2007, 0.8305], ["O", 0.9914, 0.9956, 0.9583], ["O", 0.8254, 0.1514, 0.6523], ["O", 0.4835, 0.495, 0.9611], ["O", 0.1771, 0.9002, 0.7809], ["Sc", 0.1701, 0.5047, 0.6789], ["O", 0.229, 0.9648, 0.9119], ["Sc", 0.831, 0.8263, 0.9381], ["Si", 0.3836, 0.529, 0.9398], ["Si", 0.3465, 0.3887, 0.7349], ["O", 0.6643, 0.8309, 0.9572], ["O", 0.6377, 0.3259, 0.9609], ["O", 0.2022, 0.7413, 0.86], ["Si", 0.0148, 0.8172, 0.6637], ["O", 0.4902, 0.7393, 0.7544], ["O", 0.199, 0.3589, 0.6547], ["Sc", 0.1853, 0.3699, 0.885], ["O", 0.8232, 0.3181, 0.9053], ["Sc", 0.6867, 0.6889, 0.6765], ["O", 0.4993, 0.887, 0.7068], ["O", 0.8319, 0.0339, 0.8504], ["Sc", 0.6117, 0.1899, 0.7332], ["N", 0.9974, 0.9259, 0.7426], ["O", 0.569, 0.8199, 0.8773], ["O", 0.6787, 0.1495, 0.853], ["Sc", 0.3086, 0.4729, 0.8114], ["O", 0.5028, 0.546, 0.8001], ["N", 0.5292, 0.5144, 0.6574], ["Si", 0.3055, 0.1902, 0.8435], ["O", 0.7177, 0.1661, 0.7011], ["O", 0.2167, 0.6682, 0.7092], ["Sc", 0.1216, 0.0335, 0.7089], ["Sc", 0.1445, 0.1725, 0.9397], ["O", 0.1238, 0.3084, 0.9636], ["O", 0.0163, 0.8012, 0.8293], ["Sc", 0.0122, 0.5179, 0.8666], ["Sc", 0.1726, 0.7693, 0.8178], ["O", 0.5953, 0.8924, 0.8204], ["Si", 0.3158, 0.9895, 0.7601], ["N", 0.3189, 0.15, 0.9565], ["N", 0.8385, 0.7743, 0.8913], ["O", 0.6225, 0.0358, 0.7538], ["Si", 0.8244, 0.8608, 0.7341], ["O", 0.908, 0.2144, 0.7521], ["O", 0.344, 0.7948, 0.9136], ["O", 0.657, 0.2979, 0.6528], ["O", 0.9012, 0.6826, 0.7719], ["O", 0.5002, 0.4105, 0.7458], ["Sc", 0.0614, 0.7756, 0.7403], ["Sc", 0.6932, 0.9926, 0.6814], ["Si", 0.7049, 0.0489, 0.8314], ["O", 0.3148, 0.6787, 0.6546], ["O", 0.0277, 0.5253, 0.9598], ["O", 0.0462, 0.9801, 0.6572], ["N", 0.8532, 0.6955, 0.6542], ["Si", 0.5066, 0.8854, 0.7427], ["Sc", 0.6627, 0.183, 0.9357], ["O", 0.2597, 0.24, 0.717], ["Si", 0.8232, 0.6128, 0.8923], ["O", 0.253, 0.0248, 0.8457]]}, "definitions": "The barrier for holes is the channel's valence edge less the insulator's, and that for electrons is the insulator's conduction edge less the channel's. By our own rule, the glass's valence edge passes over one filled level for every 20 anions, which in oxides usually puts it 0.2 to 0.7 eV under the highest, and with nitrogen can put it further. Its conduction edge passes over up to as many empty levels that are spread over fewer than ten atoms.", "run_times": ["r²SCAN and HSE06 on the channel's crystal (4 atoms): 11 s on 16 vCPUs (Intel Xeon).", "melt, quench and vibrations of the glass with PET-MAD, 6 runs (113 atoms): 1,718 to 2,060 s each on 4 vCPUs (AMD EPYC).", "r²SCAN relaxation of the glass in the DFT code, 6 runs (113 atoms): 241 to 870 s each on 16 vCPUs (Intel Xeon).", "levels of the glass in the DFT code, once with HSE06 and twice with dielectric-dependent PBE0, 6 runs (113 atoms): 326 to 711 s each on 16 vCPUs (AMD EPYC, Intel Xeon).", "melt and quench of the insulator on the channel with PET-MAD, 10 runs (295 atoms): 1,313 to 1,963 s each on 16 vCPUs (AMD EPYC).", "r²SCAN relaxation of the stack in the DFT code, 10 runs (385 atoms): 329 to 1,426 s each on 16 vCPUs (AMD EPYC, Intel Xeon)."]}